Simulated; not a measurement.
{"formula": "MnTiO3", "space_group": "R-3", "property": "a structure, formation energy and energy above competing phases from up to four learned potentials", "method": {"name": "a look by learned potentials, starting from the crystal as relaxed in r²SCAN+U (U = 1.7 eV on Mn and 1.4 eV on Ti)", "program": "UPET 0.3.1; MACE 0.3.16; ASE 3.30", "run_in": "the learned potential PET-OMATPES", "as_run": ["Learned potentials relaxed the crystal again, with its symmetry kept, so the structure and all values here come from their relaxations and not from DFT's. They give no moments and no gap. This is PET-OMATPES's structure."], "in_general": "Up to four learned potentials, and not DFT, relax the crystal, its elements and its likeliest competing phases: PET-MAD 1.6 and PET-OMATPES, which learned r²SCAN, and PET-OMat and MACE-MPA-0, which learned PBE. The first that suits it gives the values. None has dispersion or tells magnetic orders apart. For nine in ten dense, nonmagnetic crystals, volume was within 1% of r²SCAN's, and energy above competing phases within 25 meV per atom. ASE relaxes each structure, and our own scripts compare their energies. A gas is taken as a solid, with a fixed correction to r²SCAN's gas in the potentials that learned that functional."}, "notes": ["potential | learned from | space group | volume (Å³ per atom) | formation energy (eV per atom) | height above the lowest mixture (meV per atom) | height above the formula's lowest other listed structure (meV per atom)", "PET-OMATPES learned plain r²SCAN, with no Hubbard U and no fitted references, so its energies aren't on the scale of a ground state in r²SCAN+U.", "Fixed settings of the potentials' relaxations of a crystal and its competing phases, unless a run says otherwise: BFGS moves the atoms and the cell together, in steps of up to 0.15 Å, until the forces are under 0.003 eV/Å or ten energies in a row lie within 0.04 meV per atom. It stops after 300 steps, or fewer in a cell of over 20 atoms, and has then settled only if its energy moved by under 2 meV per atom in the last fifth of those steps."], "caution": "Some of these results are doubtful; see the notes after them.", "structure": {"cell": {"a": 5.143, "c": 14.29}, "sites": [["Mn", "6c", 0, 0, 0.1408], ["Ti", "6c", 0, 0, 0.3525], ["O", "18f", 0.015, 0.3775, 0.9227]], "relaxed_in": "r²SCAN+U (U = 1.7 eV on Mn and 1.4 eV on Ti)", "starting_structure": "a measured one from the Crystallography Open Database"}, "values": {"volume_in_a_learned_potential_at_its_own_relaxed_structure_in_Å³_per_atom": 10.77, "formation_energy_in_a_learned_potential_at_its_own_relaxed_structures_in_eV_per_atom": -2.827, "energy_above_competing_phases_in_a_learned_potential_at_its_own_relaxed_structures_in_meV_per_atom": -36}, "notes_on_the_results": {"notes": ["Learned potentials relaxed the crystal again, with its symmetry kept, so the structure and all values here come from their relaxations and not from DFT's. They give no moments and no gap. This is PET-OMATPES's structure.", "Relaxed MnTiO₃: space group R-3, 10 atoms in the primitive cell, 10.77 Å³ per atom, 4.65 g/cm³", "{\"group\": \"R-3\", \"cell\": {\"a\": 5.136, \"c\": 14.149}, \"sites\": [[\"Mn\", \"6c\", 0, 0, 0.1408], [\"Ti\", \"6c\", 0, 0, 0.3526], [\"O\", \"18f\", 0.0159, 0.3754, 0.9216]]}", "Neighbours: Mn has 6 O (3 at 2.08 and 3 at 2.25 Å) [MnO₆ octahedron, angles 74 to 103°]. Ti has 6 O (3 at 1.89 and 3 at 2.09 Å) [TiO₆ octahedron, uneven bonds, angles 81 to 102°]. O has 2 Ti at 1.89 and 2.09 Å and 2 Mn at 2.08 and 2.25 Å. The shortest Mn–Ti distance is 3.00 Å, Ti–Ti 3.02 Å and Mn–Mn 3.05 Å.", "PET-OMATPES | r²SCAN | R-3 | 10.77 | −2.827 | −36 | −33", "PET-OMat | PBE | R-3 | 11.28 | not given | not given | −28", "MACE-MPA-0 | PBE | R-3 | 11.42 | not given | not given | −56", "Each potential's energies are on its own scale. It relaxed the elements too, and the listed phases that were likeliest to compete: 10 compounds of other formulas and 2 other structures of this formula. In PET-OMATPES the energy above these competing phases is −36 meV per atom, which is the height above the mixture.", "PET-MAD is left out, since it learned from calculations without spin. PET-OMat and MACE-MPA-0 learned the oxides and fluorides of Mn with a Hubbard U and the metal without, so those energies can't be compared. Given the above, the following numbers count as no result, and can be far off. PET-MAD gave a volume of 9.46 Å³ per atom, a formation energy of −2.448 eV per atom, a height of −24 meV per atom above the lowest mixture and a height of 57 meV per atom above the formula's lowest other listed structure. PET-OMat gave a formation energy of −2.187 eV per atom and a height of −21 meV per atom above the lowest mixture. MACE-MPA-0 gave a formation energy of −2.146 eV per atom and a height of −35 meV per atom above the lowest mixture.", "In PET-OMATPES and PET-OMat, the lowest mixture is 53% MnTi₂O₅ (structure by analogy, space group Cmcm) and 47% Mn₂TiO₄ (from the Materials Project, space group P4_322), by atoms. In MACE-MPA-0, it is 53% MnTi₂O₅ (structure by analogy, space group Cmcm) and 47% Mn₂TiO₄ (space group Fd-3m), by atoms. In PET-MAD, it is 53% MnTi₂O₅ (structure by analogy, space group C2/c) and 47% Mn₂TiO₄ (space group Fd-3m), by atoms. In each potential, the formula's lowest other listed structure is MnTiO₃ (from the Materials Project, space group R3c).", "Relaxing the crystal took 11 steps in PET-OMATPES (from PET-OMat's result), 12 steps in PET-OMat and 12 steps in MACE-MPA-0."]}, "run_times": {"this_calculation": ["The learned potentials MACE-MPA-0, PET-MAD, PET-OMat and PET-OMATPES, relaxation in each, 18 runs: from 27 s (29 atoms) to 50 s (20 atoms) on 4 vCPUs, summing to 12 min."]}}